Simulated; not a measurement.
{"formula": "AgBiCr2O8", "space_group": "I-4", "property": "surface energy and band edges", "of": {"face": "(1 1 0)", "terminations": ["O, with half a plane of O at 0.88 Å and AgCr at 1.30 Å beneath it as cut", "half a plane of O, with O at 0.93 Å beneath it as cut"]}, "method": {"name": "r²SCAN on a slab", "program": "dft"}, "notes": ["The cut isn't flat, but goes round some atoms.", "The cut breaks 9.6 Ag–O (2.49 to 2.50 Å) and 9.6 Bi–O (2.45 to 2.46 Å) bonds per nm², for the two new faces together.", "The slab's two sides differ, so its energy and stress are their means, and any pair of numbers is in the order of the terminations.", "The slab is bare and stoichiometric. A learned potential (PET-OMat) chose its cut.", "The values leave out spin–orbit coupling.", "The remaining notes are on the crystal's structure and ground state.", "The gap in r²SCAN is typically 20 to 30% too narrow, by our tests.", "With spin–orbit coupling a gap in r²SCAN is usually too narrow, so it needn't be nearer the real one than the gap without."], "caution": "Some of these results are doubtful; see the notes after them.", "values": {"mean_surface_energy_J_per_m2": null, "ionisation_energy_eV": null, "electron_affinity_eV": null}, "structure": {"cell": {"a": 5.069, "c": 11.626}, "sites": [["Ag", "2a", 0, 0, 0], ["Bi", "2c", 0, 0.5, 0.25], ["Cr", "2b", 0, 0, 0.5], ["Cr", "2d", 0, 0.5, 0.75], ["O", "8g", 0.1232, 0.2398, 0.4201], ["O", "8g", 0.1295, 0.7435, 0.8259]], "relaxed_in": "r²SCAN", "starting_structure": "a measured one from the Crystallography Open Database", "slab": {"atoms": 60, "thickness_A": 17.9, "surface_cell": {"a": 6.83, "b": 6.83, "gamma": 116.7}}}, "ground_state": {"method": "r²SCAN", "program": "dft", "energy_above_hull_meV_per_atom": 0, "magnetic_order": "none"}, "notes_on_the_results": {"notes": ["As cut, the slab has an electric field inside, from a polar cut or from charge that passes between its sides, and it wasn't relaxed. Another termination of this face needn't have one. Such a field tilts a slab's levels, and makes its energy depend on its thickness. So its figures are unreliable, and none is given as a value."], "on_the_method": {"known_error": "None applies, since it gives no value."}}, "run_times": {"this_property": ["The learned potential PET-OMat, first guess at the structure, which DFT may not use (12 atoms): 11 s on 4 vCPUs (AMD EPYC).", "The learned potential PET-OMat, screening and relaxations of candidate slabs, 5 runs (at most 128 atoms): from 95 s (1 face) to 14 min (13 faces) on 16 vCPUs, summing to 25 min.", "r²SCAN single point, 16 runs: from 25 s (48 atoms, 9 k-points, cell with vacuum) to 6.3 min (96 atoms, 48 k-points, cell with vacuum) on 16 vCPUs (AMD EPYC), summing to 27 min.", "r²SCAN single point, 7 runs: from 11 s (12 atoms, 63 k-points) to 58 s (36 atoms, 16 k-points, cell with vacuum) on 4 vCPUs (AMD EPYC), summing to 2.9 min.", "r²SCAN relaxation in a fixed cell, 2 runs (9 k-points, cell with vacuum): 51 s (48 atoms, 6 steps) and 1.7 min (72 atoms, 8 steps) on 16 vCPUs (AMD EPYC).", "r²SCAN single point with band energies (72 atoms, 9 k-points, bands at 20 k-points, cell with vacuum): 77 s on 16 vCPUs (AMD EPYC).", "r²SCAN single point with band energies, 2 runs (12 atoms, bands at 1 k-point): 9 s (75 k-points) and 9 s (4×4×4 k-mesh) on 4 vCPUs (AMD EPYC).", "HSE06 single point with band energies (12 atoms, 75 k-points, bands at 5 k-points): 26 s on 16 vCPUs (AMD EPYC).", "HSE06 single point (48 atoms, 4 k-points, cell with vacuum): 13 min on 16 vCPUs (AMD EPYC).", "Together these used 19 vCPU-hours.", "These runs were for 6 cuts of its faces together."]}}